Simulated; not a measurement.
{"reaction": "[Cu(C₃H₅NO₂S)(H₂O)₃] + e⁻ ⇌ [Cu(C₃H₅NO₂S)(H₂O)]⁻ + 2 H₂O", "what": "Reduction of Cu(II) with 1 × L-cysteinate, at a net charge of 0, to Cu(I), with no proton", "ligand": {"name": "L-cysteinate", "as_a_neutral_molecule": "C₃H₇NO₂S", "SMILES_without_its_movable_protons,_and_with_its_donors_numbered": "[NH2:1][C@@H](C[S-:4])C([O-:2])=[O:3]"}, "about": "An equilibrium in water at 25 °C and infinite dilution, of the sort that decides what wet etches, cleans and polishes dissolve and keep in solution. A complex here has one central atom, and is given in its lowest form found, with whatever number of bound waters that has. Ions and ligands are crossed to fill series, so many of these species would really precipitate, polymerise or react further, or form too slowly to be seen, and none of that is considered.", "series": ["Reduction of M(II) with 1 × L-cysteinate, at a net charge of 0, to M(I), with no proton", "Reduction of Cu(II) with 1 × L, at a net charge of 0, to Cu(I), with no proton", "Reduction of Cu(II) with n × L-cysteinate, at a net charge of +2 − 2n, to Cu(I), with no proton", "Reduction of Cu(II) with 1 × L-cysteinate, at a net charge of q, to Cu(I), with no proton"], "method": {"solvent": "There are two models of the water, both inside a continuum. The fuller one gives each solute 12 explicit outer waters, beyond any that are bound to its centre. The other has no outer waters. The continuum has no hydrogen bonds, and hydrates small or highly charged ions too weakly, so without outer waters a reaction that neutralises charge is often too favourable by many powers of ten.", "structures": "The learned potential OrbMol-v2, with a cheap continuum and corrections from DFT, searched the number of bound waters, the donors, the protons' places, the shape and the conformation. The lowest forms were then relaxed in B3LYP-D4 by PySCF, in C-PCM water with SMD's radii, with def2-SVP on H to F, def2-TZVP on heavier atoms (less the main groups' f functions), and diffuse functions on N, chalcogens and halogens. They were ranked by their free energy in ωB97M-V, the main method, less 8 kJ/mol for each bound water, which is our estimate of its gain from outer waters. The lowest was given outer waters, as were any close second and any likely form with one or two more bound waters, which may last only among outer ones. The lowest of those was then taken, by that method and the potential's vibrations, or by DFT's own where those were in doubt. It's used in every method. The model with no outer waters uses the form from which that cluster was begun, which needn't be its own lowest. Except under its clusters, a species is described below as it is with no outer waters.", "outer_waters": "The learned potential searched about 250 arrangements of the outer waters on that form, and B3LYP-D4 relaxed the whole of the likeliest cluster in which the solute keeps its protons and ligands. Its vibrations are from one-sided differences of DFT's forces, less the potential's estimate of their anharmonic error. A solute X has the chemical potential of X(H₂O)₁₂, less that of (H₂O)₁₂ at a twelfth of the liquid's concentration. One minimum so stands for the liquid's many arrangements. Bound waters may come off as it relaxes, which leaves more than 12 outer ones, and those further ones are subtracted at water's own chemical potential. The solute's conformation isn't searched again among the waters, so it may keep an inner hydrogen bond that they would really open. A free ligand, or an ion with only water's ligands, usually has the mean of two or three independent searches. Any CCSD(T) value with outer waters is ωB97M-V's, plus what CCSD(T) changes in the reaction without them, in which each proton is for this counted as H₃O⁺ less H₂O. There is none if a species has another form among the waters.", "free_energies": "All methods share the terms for nuclear motion: a rigid rotor with B3LYP-D4's unscaled harmonic vibrations, from differences of its forces, with Grimme's free-rotor entropy for modes under about 100 cm⁻¹. Small imaginary wavenumbers, which waters' nearly free turns often give, count as real. The terms include the spin's multiplicity and the symmetry number, which for a complex and its clusters is that of its donors on the nearest ideal polyhedron, halved if it's chiral and its ligand isn't. A linear complex has the whole molecule's, if that is larger. Other forms, conformers and orbital degeneracy aren't counted. Solutes are at 1 mol/L, and water is the pure liquid.", "energies": "Final energies are single points by PySCF, in the def2-TZVPD basis with density fitting, in SMD's continuum of water at 25 °C, with SMD18's radii for Br and I and at least 2 Å for each metal. Elements past Kr have def2's scalar-relativistic core potentials, and there is no other relativity, no spin–orbit coupling and no counterpoise correction. The second continuum is C-PCM, with 1.2 times the van der Waals radii (1.32 Å for H, and at least 2.4 Å for metals) and no surface tensions. The values in a vacuum are on the same structures. There most ions with two or more negative charges don't bind their last electrons, which only the basis holds in. Open shells are unrestricted. Several fillings of the centre's open shell were tried where its levels lie close.", "water": "With outer waters, a water molecule's chemical potential is the step from (H₂O)₁₂ to (H₂O)₁₃, by the means of about 16 searches of each. Without them, it's that of one molecule in the continuum, at 55.34 mol/L.", "protons": "With outer waters, the proton's chemical potential is calculated, as the step from (H₂O)₁₂ to H⁺(H₂O)₁₂. Without them it isn't calculated: its hydration free energy is −1112.5 kJ/mol, which Tissandier and colleagues derived from measurements (as given by Kelly, Cramer and Truhlar, J. Phys. Chem. B 111, 408).", "electrons": "The electron is at the standard hydrogen electrode, with H₂ gas at 1 bar calculated in the same method.", "properties": "Charges, spins and Wiberg's bond orders are of ωB97M-V's orbitals in SMD, in intrinsic atomic orbitals that are built on the free atoms' Hartree–Fock orbitals. The frontier levels are that calculation's too, where the lowest empty one is often a diffuse state, and the dipole is about the centre of mass.", "tests": "Of 464 species that were searched again with twice the starts, 13 came out over 14 kJ/mol lower with outer waters, which is 2.5 powers of ten in a constant, and 13 as much higher. The largest fall was 25 kJ/mol. Of 925 searches of outer waters on ions that had several, 1 ended over 25 kJ/mol above their middle one, or the lower of two. Such a stray is left out, but wouldn't be noticed in a complex with a ligand, which nearly always has only one. In 189 reactions with no outer waters, ωB97M-V/def2-QZVPPD was 2.9 kJ/mol from the main method on average (4.2% of their free energies' mean size). In 189 reactions with no outer waters, ωB97M-V by Psi4 was 0.9 kJ/mol from the main method on average (1.3% of their free energies' mean size).", "runs": "The runs below include those on rival forms, whose warnings needn't apply to the forms that are used."}, "results": [{"model": "with 12 outer waters", "equation": "[Cu(C₃H₅NO₂S)(H₂O)₃] + e⁻ ⇌ [Cu(C₃H₅NO₂S)(H₂O)]⁻ + 2 H₂O", "known_error": "Against 76 potentials that were measured, or follow from measured constants, ωB97M-V's values with 12 outer waters were 0.20 V off on average (34% of their mean size), with a mean error of +0.12. The other methods' average misses were: PBE0-D3(BJ) 0.19, r²SCAN-D4 0.31, CCSD(T) 0.08 (on 12). Between like-charged cases that differ only in the ion or the ligand, the 104 changes were off by 35% of their measured mean size, and 96% of the 83 of 0.2 V or more had the right sign. Within one oxidation state, the 46 changes were off by 14% of their measured mean size, and 100% of the 35 of 0.2 V or more had the right sign. The check of ωB97M-V, whose marks were 0.3 V, 50% and 85%, was passed. For the 5 with this case's charges, the mean error was +0.05, with a standard deviation of 0.33. For the 12 with this ion, the mean error was −0.09, with a standard deviation of 0.09. Too few have this ligand to give an error for those.", "scatter": "Independent searches of one solute's outer waters scatter by about 6 kJ/mol, which here is a standard deviation of about 0.08 in the value.", "standard potential against the hydrogen electrode, in V": {"ωB97M-V": -0.17, "PBE0-D3(BJ)": -0.17, "r²SCAN-D4": -0.4}, "agreement": "The 3 methods agree in sign, and span 0.23, or 135% of ωB97M-V's value. They share the structures and the model of the water, whose errors aren't in that spread."}, {"model": "with no outer waters", "equation": "[Cu(C₃H₅NO₂S)(H₂O)₃] + e⁻ ⇌ [Cu(C₃H₅NO₂S)(H₂O)]⁻ + 2 H₂O", "known_error": "Against 76 potentials that were measured, or follow from measured constants, ωB97M-V's values with no outer waters were 0.47 V off on average (83% of their mean size), with a mean error of +0.43. The other methods' average misses were: PBE0-D3(BJ) 0.36, r²SCAN-D4 0.27, LC-ωPBE-D3(BJ) 0.44, CCSD(T) 0.29 (on 12). Between like-charged cases that differ only in the ion or the ligand, the 104 changes were off by 29% of their measured mean size, and 99% of the 83 of 0.2 V or more had the right sign. Within one oxidation state, the 46 changes were off by 18% of their measured mean size, and 100% of the 35 of 0.2 V or more had the right sign. The check of ωB97M-V, whose marks were 0.3 V, 50% and 85%, was missed. For the 5 with this case's charges, the mean error was +0.32, with a standard deviation of 0.23. For the 12 with this ion, the mean error was +0.38, with a standard deviation of 0.18. Too few have this ligand to give an error for those.", "standard potential against the hydrogen electrode, in V": {"ωB97M-V": 0.13, "PBE0-D3(BJ)": -0.13, "r²SCAN-D4": -0.36, "LC-ωPBE-D3(BJ)": 0.07}, "agreement": "The 4 methods differ in sign, and span 0.49, or 377% of ωB97M-V's value. They share the structures and the model of the water, whose errors aren't in that spread.", "in_another_continuum": {"ωB97M-V in C-PCM": 0.11}}], "free_energy's_parts_kJ_per_mol, with H₂ as the reductant": {"ωB97M-V energy in a vacuum": 1382.4, "ωB97M-V SMD solvation": -200.9, "the protons' cited hydration": -1112.5, "B3LYP-D4 nuclear motion, with spin and symmetry": -81.5, "total with no outer waters": -12.5, "ωB97M-V change to the model with outer waters": 29.2, "total with 12 outer waters": 16.7}, "species": [{"species": "[Cu(C₃H₅NO₂S)(H₂O)₃]", "spin": "doublet", "spins_tried": ["doublet"], "ωB97M-V_⟨S²⟩": 0.755, "coordination_number": 5, "shape": "square pyramidal", "opposite_each_other": ["H₂O and amine N of C₃H₅NO₂S", "H₂O and thiol S of C₃H₅NO₂S"], "bonds_to_the_centre": [{"donor": "amine N of C₃H₅NO₂S", "B3LYP-D4_lengths_Å": [2.018], "ωB97M-V_bond_orders": [0.26]}, {"donor": "thiol S of C₃H₅NO₂S", "B3LYP-D4_lengths_Å": [2.29], "ωB97M-V_bond_orders": [0.51]}, {"donor": "H₂O", "B3LYP-D4_lengths_Å": [2.063, 2.149, 2.32], "ωB97M-V_bond_orders": [0.15, 0.1, 0.06]}], "ωB97M-V_charges_e": {"Cu": 1.22, "C₃H₅NO₂S": -1.33, "H₂O, on average": 0.04}, "ωB97M-V_spin_on_the_centre": 0.6, "most_positive_proton": {"on": "O", "ωB97M-V_charge_e": 0.435, "B3LYP-D4_bond_length_Å": 0.972}, "ωB97M-V_levels_eV": {"highest filled": -8.188, "lowest empty": -0.627}, "ωB97M-V_dipole_D": 21.43, "ωB97M-V_SMD_solvation_energy_kJ_per_mol": -224.6, "B3LYP-D4_zero_point_energy_kJ_per_mol": 427.2, "symmetry_number": 1, "searched": {"relaxations by the learned potential": 220, "constitutions ranked by DFT": 32, "forms that DFT began to relax": 9}, "other_forms": [{"form": "[Cu(C₃H₅NO₂S)(H₂O)₂]", "spin": "doublet", "shape": "square planar", "donors": {"amine N of C₃H₅NO₂S": 1, "thiol S of C₃H₅NO₂S": 1, "H₂O": 2}, "free_energy_above_it_with_no_outer_waters_kJ_per_mol": {"ωB97M-V": 9.0, "PBE0-D3(BJ)": 6.2, "r²SCAN-D4": 8.2, "LC-ωPBE-D3(BJ)": 4.2}}], "B3LYP-D4_harmonic_wavenumbers_cm⁻¹": "21 47 57 91 98 111 120 137 138 158 184 217 223 228 275 315 323 337 350 410 452 457 460 496 545 564 584 595 652 687 813 858 865 915 978 1070 1092 1159 1194 1268 1326 1343 1420 1443 1554 1572 1582 1584 1600 3032 3061 3130 3275 3467 3540 3739 3750 3814 3815 3824", "B3LYP-D4_atoms_Å": "Cu 0.000 0.000 0.000; N 0.600 -1.645 -1.005; C 0.457 -1.517 -2.472; C -0.926 -0.948 -2.771; S -1.194 0.620 -1.853; C 1.605 -0.685 -3.089; O 1.528 -0.458 -4.319; O 2.565 -0.333 -2.341; H 1.568 -1.864 -0.758; H 0.025 -2.425 -0.673; H 0.541 -2.517 -2.935; H -1.692 -1.683 -2.483; H -1.030 -0.753 -3.847; O 2.134 0.911 -0.011; O -0.722 1.569 1.129; O 0.571 -0.850 1.889; H 0.155 -1.709 2.071; H 2.092 1.863 -0.186; H -1.656 1.788 0.973; H 1.526 -1.023 1.917; H -0.656 1.373 2.079; H 2.379 0.496 -0.880", "forms_compared_with_outer_waters": {"about": "Each is from its own search, and as DFT left it. Their free energies are by ωB97M-V and the learned potential's vibrations, and are unsure by about 10 kJ/mol. ", "forms": [{"form": "[Cu(C₃H₅NO₂S)(H₂O)₃]", "spin": "doublet", "shape": "square pyramidal", "donors": {"amine N of C₃H₅NO₂S": 1, "thiol S of C₃H₅NO₂S": 1, "H₂O": 3}, "free_energy_kJ_per_mol": 0}, {"form": "[Cu(C₃H₅NO₂S)(H₂O)₃]", "spin": "doublet", "shape": "trigonal bipyramidal", "donors": {"amine N of C₃H₅NO₂S": 1, "thiol S of C₃H₅NO₂S": 1, "H₂O": 3}, "free_energy_kJ_per_mol": 19}]}, "its_clusters_with_outer_waters": [{"hydrogen_bonds_given_to_the_outer_waters": 6, "hydrogen_bonds_taken_from_them": 7, "ωB97M-V_charge_on_them_e": -0.05, "B3LYP-D4_bonds_to_the_centre_Å": {"amine N of C₃H₅NO₂S": [2.016], "thiol S of C₃H₅NO₂S": [2.321], "H₂O": [2.042, 2.126, 2.336]}, "ωB97M-V_chemical_potential_less_that_with_no_outer_waters_kJ_per_mol": -34.7}], "the_first_cluster's_B3LYP-D4_atoms_Å": "Cu 0.000 0.000 0.000; N 1.136 -1.442 -0.834; C 1.289 -1.334 -2.296; C -0.094 -1.141 -2.913; S -1.002 0.224 -2.082; C 2.296 -0.243 -2.707; O 2.344 0.054 -3.921; O 3.044 0.259 -1.808; H 2.045 -1.479 -0.370; H 0.656 -2.325 -0.621; H 1.718 -2.274 -2.690; H -0.671 -2.070 -2.804; H -0.007 -0.914 -3.982; O 1.711 1.580 0.181; O -1.262 1.358 0.857; O 0.463 -0.739 1.938; H 0.638 -1.729 1.959; H 1.420 2.487 -0.094; H -2.124 1.458 0.385; H 1.301 -0.316 2.248; H -1.509 1.063 1.765; H 2.261 1.225 -0.552; O -2.802 -2.088 -0.569; H -3.189 -1.667 0.237; H -2.383 -1.342 -1.050; O 2.829 0.549 2.347; H 2.494 1.155 1.636; H 3.115 1.109 3.084; O -3.933 -0.703 1.546; H -3.999 0.098 0.987; H -3.234 -0.486 2.199; O 0.161 3.115 -3.101; H -0.126 2.204 -2.867; H 1.027 3.000 -3.567; O 4.334 2.668 -2.094; H 3.923 1.773 -2.002; H 4.011 3.165 -1.327; O -1.789 0.040 3.206; H -0.913 -0.350 2.970; H -1.715 0.376 4.111; O 2.610 2.752 -4.322; H 2.573 1.765 -4.290; H 3.242 2.955 -3.598; O 4.271 -0.925 0.426; H 3.891 -0.517 -0.383; H 3.880 -0.412 1.166; O 0.899 4.027 -0.661; H 0.104 4.320 -0.190; H 0.582 3.762 -1.566; O 0.910 -3.352 1.961; H 1.817 -3.441 1.580; H 0.301 -3.623 1.234; O -3.722 1.442 -0.330; H -4.219 2.274 -0.382; H -3.724 1.084 -1.233; O -0.722 -3.783 -0.203; H -0.975 -4.654 -0.540; H -1.525 -3.205 -0.304; O 3.425 -3.502 0.829; H 3.772 -2.585 0.685; H 4.100 -3.951 1.360"}, {"species": "[Cu(C₃H₅NO₂S)(H₂O)]⁻", "spin": "singlet", "coordination_number": 3, "shape": "distorted T-shaped", "opposite_each_other": ["H₂O and thiol S of C₃H₅NO₂S"], "bonds_to_the_centre": [{"donor": "amine N of C₃H₅NO₂S", "B3LYP-D4_lengths_Å": [2.189], "ωB97M-V_bond_orders": [0.09]}, {"donor": "thiol S of C₃H₅NO₂S", "B3LYP-D4_lengths_Å": [2.209], "ωB97M-V_bond_orders": [0.39]}, {"donor": "H₂O", "B3LYP-D4_lengths_Å": [2.038], "ωB97M-V_bond_orders": [0.14]}], "ωB97M-V_charges_e": {"Cu": 0.62, "C₃H₅NO₂S": -1.71, "H₂O": 0.08}, "most_positive_proton": {"on": "O", "ωB97M-V_charge_e": 0.435, "B3LYP-D4_bond_length_Å": 0.971}, "ωB97M-V_levels_eV": {"highest filled": -7.467, "lowest empty": 0.647}, "ωB97M-V_dipole_D": 17.26, "ωB97M-V_SMD_solvation_energy_kJ_per_mol": -363.9, "B3LYP-D4_zero_point_energy_kJ_per_mol": 293.9, "symmetry_number": 1, "searched": {"relaxations by the learned potential": 220, "constitutions ranked by DFT": 32, "forms that DFT began to relax": 9}, "other_forms": [{"form": "[Cu(C₃H₆NO₂S)(OH)]⁻", "spin": "singlet", "shape": "linear", "donors": {"thiol S of C₃H₆NO₂S": 1, "OH": 1}, "the_ligands'_movable_protons_are_on": {"amine N": 1}, "free_energy_above_it_with_no_outer_waters_kJ_per_mol": {"ωB97M-V": 3.4, "PBE0-D3(BJ)": -4.1, "r²SCAN-D4": -8.8, "LC-ωPBE-D3(BJ)": -2.2}}], "B3LYP-D4_harmonic_wavenumbers_cm⁻¹": "43 60 70 98 107 120 176 248 270 305 328 368 401 447 514 541 551 602 666 801 852 898 963 985 1077 1163 1194 1258 1321 1340 1417 1446 1553 1578 1586 2991 3044 3114 3490 3570 3754 3826", "B3LYP-D4_atoms_Å": "Cu 0.000 0.000 0.000; N -1.609 1.475 -0.164; C -1.741 1.715 -1.610; C -0.358 1.899 -2.252; S 0.779 0.459 -2.015; C -2.572 0.601 -2.288; O -3.116 -0.271 -1.558; O -2.685 0.668 -3.544; H -2.503 1.169 0.221; H -1.357 2.345 0.310; H -2.309 2.648 -1.798; H -0.485 2.078 -3.328; H 0.106 2.801 -1.822; O -0.087 -0.927 1.813; H 0.353 -1.791 1.860; H -0.992 -1.084 2.128", "forms_compared_with_outer_waters": {"about": "Each is from its own search, and as DFT left it. Their free energies are by ωB97M-V and the learned potential's vibrations, and are unsure by about 10 kJ/mol. ", "forms": [{"form": "[Cu(C₃H₅NO₂S)(H₂O)]⁻", "spin": "singlet", "shape": "trigonal planar", "donors": {"amine N of C₃H₅NO₂S": 1, "thiol S of C₃H₅NO₂S": 1, "H₂O": 1}, "free_energy_kJ_per_mol": 0}, {"form": "[Cu(C₃H₆NO₂S)(OH)]⁻", "spin": "singlet", "shape": "linear", "donors": {"thiol S of C₃H₆NO₂S": 1, "OH": 1}, "the_ligands'_movable_protons_are_on": {"amine N": 1}, "free_energy_kJ_per_mol": 2}]}, "its_clusters_with_outer_waters": [{"hydrogen_bonds_given_to_the_outer_waters": 3, "hydrogen_bonds_taken_from_them": 8, "ωB97M-V_charge_on_them_e": -0.35, "B3LYP-D4_bonds_to_the_centre_Å": {"amine N of C₃H₅NO₂S": [2.057], "thiol S of C₃H₅NO₂S": [2.316], "H₂O": [2.041]}, "ωB97M-V_chemical_potential_less_that_with_no_outer_waters_kJ_per_mol": -30.7}], "the_first_cluster's_B3LYP-D4_atoms_Å": "Cu 0.000 0.000 0.000; N -0.085 -0.477 -1.999; C -1.199 0.283 -2.592; C -2.464 0.167 -1.732; S -2.227 0.636 0.037; C -0.775 1.732 -2.880; O -1.695 2.573 -3.112; O 0.456 1.993 -2.930; H 0.769 -0.308 -2.532; H -0.291 -1.481 -2.049; H -1.454 -0.126 -3.590; H -3.251 0.791 -2.172; H -2.811 -0.876 -1.768; O 1.865 2.906 -0.725; O 1.268 -0.118 1.595; H 2.449 2.186 -0.394; H 1.429 2.540 -1.524; H 1.025 -0.970 2.046; H 1.007 0.620 2.210; O 0.353 -2.472 2.547; H -0.516 -2.480 2.075; H 0.129 -2.481 3.490; O -1.355 4.832 -1.460; H -1.090 4.374 -0.631; H -1.487 4.096 -2.098; O 0.445 2.020 3.017; H 1.159 2.542 3.414; H 0.123 2.561 2.253; O -0.427 3.270 0.700; H -0.984 2.504 0.416; H 0.432 3.133 0.220; O -1.132 4.389 -5.126; H -0.158 4.452 -5.003; H -1.391 3.792 -4.385; O -1.953 -2.379 1.020; H -2.119 -1.421 0.799; H -2.794 -2.722 1.362; O 0.933 6.122 -2.225; H 0.102 5.673 -1.920; H 1.552 6.029 -1.485; O -1.058 -3.378 -1.439; H -1.377 -3.076 -0.558; H -0.350 -4.009 -1.240; O -2.176 2.853 -7.114; H -1.735 3.468 -6.472; H -2.694 3.428 -7.697; O -3.642 1.707 -4.960; H -3.032 1.968 -4.237; H -3.212 2.064 -5.766; O 1.501 4.228 -4.192; H 1.397 4.936 -3.514; H 1.147 3.425 -3.741; O 3.458 0.824 0.236; H 4.152 1.114 0.847; H 2.779 0.391 0.803"}], "run_times": ["a search by a learned potential (OrbMol-v2, with a cheap continuum), with single points and forces by B3LYP-D4 in C-PCM water in PySCF, 2 runs (22 to 28 atoms): 416 to 868 s each on 16 vCPUs (AMD EPYC).", "relaxation of the likeliest forms by B3LYP-D4 in C-PCM water, in PySCF (25 atoms): 915 s on 16 vCPUs (AMD EPYC).", "a search by a learned potential (OrbMol-v2, with a cheap continuum), with single points by B3LYP-D4 in C-PCM water in PySCF (3 atoms): 18 s on 8 vCPUs (AMD EPYC).", "relaxation of the likeliest forms by B3LYP-D4 in C-PCM water, in PySCF (3 atoms): 17 s on 4 vCPUs (AMD EPYC).", "vibrations by B3LYP-D4 in C-PCM water, in PySCF, 2 runs (2 to 3 atoms): 5 to 7 s each on 4 vCPUs (AMD EPYC).", "def2-TZVPD single points in PySCF, in four functionals in SMD water, and in ωB97M-V also in C-PCM and a vacuum, 10 runs (2 to 22 atoms): 5 to 1,088 s each on 4 vCPUs (AMD EPYC, Intel Xeon).", "vibrations by B3LYP-D4 in C-PCM water, in PySCF, 4 runs (16 to 22 atoms): 303 to 744 s each on 16 vCPUs (AMD EPYC, Intel Xeon).", "a search for forms with more bound waters by a learned potential (OrbMol-v2, with a cheap continuum), with single points by B3LYP-D4 in C-PCM water in PySCF, 2 runs (19 to 25 atoms): 44 to 163 s each on 8 vCPUs (AMD EPYC, Intel Xeon).", "a search of outer waters by a learned potential (OrbMol-v2, with a cheap continuum), 5 runs (52 to 61 atoms): 539 to 1,536 s each on 32 vCPUs (AMD EPYC, Intel Xeon).", "relaxation with outer waters by B3LYP-D4 in C-PCM water, in PySCF, 2 runs (58 to 61 atoms): 1,575 to 1,726 s each on 32 vCPUs (AMD EPYC).", "def2-TZVPD single points in PySCF, in three functionals in SMD water, 3 runs (55 to 61 atoms): 1,114 to 1,360 s each on 32 vCPUs (AMD EPYC, Intel Xeon).", "vibrations with outer waters by B3LYP-D4 in C-PCM water, in PySCF, 7 runs (55 to 61 atoms): 1,784 to 2,790 s each on 32 vCPUs (AMD EPYC).", "relaxation of the likeliest forms by B3LYP-D4 in C-PCM water, in PySCF (22 atoms): 764 s on 8 vCPUs (Intel Xeon).", "relaxation with outer waters by B3LYP-D4 in C-PCM water, in PySCF, 3 runs (52 to 55 atoms): 592 to 1,597 s each on 16 vCPUs (AMD EPYC).", "def2-TZVPD single points in PySCF, in three functionals in SMD water, 2 runs (52 atoms): 1,499 to 1,791 s each on 16 vCPUs (AMD EPYC).", "relaxation by B3LYP-D4 in C-PCM water, in PySCF (2 atoms): 17 s on 4 vCPUs (AMD EPYC)."]}